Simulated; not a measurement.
{"formula": "CaNiSi2O6", "space_group": "C2/c", "property": "lattice thermal conductivity", "of": {"temperature_K": 300}, "method": {"name": "the phonons' Boltzmann equation with three-phonon, four-phonon and isotope scattering but none by spins, and wave-like tunnelling between branches, on forces from r²SCAN+U", "program": "The DFT code, phono3py 4.13 and FourPhonon 1.3, with our own scripts for the force constants", "known_error": "In our test of r²SCAN near 300 K on 44 crystals that are bonded in three dimensions, it lay typically 13% above single crystals' measured values and 50% above polycrystals', and one in ten was off by a factor of 2. None of those was a metal or a magnet, or held hydrogen."}, "notes": ["The conductivity is a mean over directions, for the perfect lattice as it is at 0 K, whether or not that survives to this temperature.", "The force constants were fitted to the forces in 36 randomly displaced supercells, with Born charges found by perturbation theory with PBEsol+U, on the crystal as relaxed in that, with a U of 6.2 eV on Ni.", "The forces are those of the antiferromagnetic state that was calculated, at 0 K. Heat that the spins carry is left out, and so is their scattering of phonons. That scattering would lower the lattice's part, above all where the spins are disordered. In our test at 300 K, MnF₂, MnO and MnTe, and NiO and Fe₂O₃ with a U, came out at 0.7 to 1.4 times their measured conductivities, but Cr₂O₃ at 3.4 times.", "The strongest bonds set the cubic forces' share, which says little of a loosely held atom.", "The carriers' medians are weighted by the heat that each mode carries, and that of the free path needn't be the product of the other two. These medians follow whichever modes still carry the heat, so more scattering can raise them.", "Branches are counted from the lowest at each wavevector.", "The phonons' mesh has 350 wavevectors, and a listed mode's share of the heat is that of all its equivalent wavevectors together. The modes nearest Γ also stand for the longer waves that the mesh misses, so their shares, and those of the lowest frequencies, depend on the mesh.", "Tunnelling between branches is in the conductivity, and is left out of the shares of the heat and of the medians.", "The grains' walls are taken to scatter every phonon. The values by axis within one grain have the bulk crystal's tunnelling.", "An element's sites are numbered in the order in which the structure lists them.", "The heat capacity and the diffusivity too are the vibrations' alone.", "Wavevectors q are in the reciprocal axes of the conventional cell.", "The remaining notes are on the crystal's structure and ground state.", "In our tests on oxides of divalent Mn or Ni, the gap in r²SCAN with a U was mostly too narrow, by up to 1.8 eV.", "r²SCAN+U can choose the wrong magnetic order, or give one to a crystal that really has none."], "values": {"conductivity_W_per_m_K": 7.8, "conductivity_by_axis_W_per_m_K": {"a": 6.9, "b": 5.9, "c": 10}, "isotopically_pure_conductivity_W_per_m_K": 7.8, "conductivity_in_100_nm_grains_W_per_m_K": 5.6, "conductivity_by_axis_within_one_100_nm_grain_W_per_m_K": {"a": 4.5, "b": 4.1, "c": 8.1}, "frequency_below_which_heat_is_carried_in_100_nm_grains_cm-1": {"50%": 120, "90%": 315}, "percent_of_heat_by_the_lowest_three_branches_in_100_nm_grains": 52, "lattice_thermal_diffusivity_mm2_per_s": 3.0, "isochoric_heat_capacity_MJ_per_m3_K": 2.55, "heat_carriers": {"median_free_path_nm": 27, "median_speed_km_per_s": 3.8, "median_lifetime_ps": 6.1, "percent_of_heat_capacity_that_carries_half_the_heat": 1.1}, "frequency_below_which_heat_is_carried_cm-1": {"50%": 90, "90%": 268}, "percent_of_heat_by_frequency_cm-1": {"0 to 50": 17, "50 to 100": 39, "100 to 150": 15, "150 to 200": 10, "200 to 250": 8, "250 to 300": 3, "300 to 350": 2, "350 to 400": 1, "over 400": 5}, "percent_of_heat_by_branch": {"1": 22, "2": 21, "3": 21, "4": 4, "5": 2, "6": 2, "7 to 60": 27}, "modes_that_carry_the_most_heat": [{"branch": 3, "at": "q = (1/5, 0, 0)", "equivalent_wavevectors": 2, "frequency_cm-1": 56, "speed_km_per_s": 7.7, "lifetime_ps": 39, "percent_of_heat": 5.4}, {"branch": 1, "at": "q = (1/5, 1/5, 0)", "equivalent_wavevectors": 4, "frequency_cm-1": 40, "speed_km_per_s": 3.8, "lifetime_ps": 55, "percent_of_heat": 3.4}, {"branch": 3, "at": "q = (0, 0, 1/7)", "equivalent_wavevectors": 2, "frequency_cm-1": 78, "speed_km_per_s": 7.7, "lifetime_ps": 13, "percent_of_heat": 2.5}, {"branch": 3, "at": "q = (0, 1/5, 0)", "equivalent_wavevectors": 2, "frequency_cm-1": 52, "speed_km_per_s": 6.8, "lifetime_ps": 21, "percent_of_heat": 2.5}, {"branch": 2, "at": "q = (0, 0, 1/7)", "equivalent_wavevectors": 2, "frequency_cm-1": 41, "speed_km_per_s": 4.3, "lifetime_ps": 41, "percent_of_heat": 2.4}, {"branch": 3, "at": "q = (0, 1/5, 1/7)", "equivalent_wavevectors": 4, "frequency_cm-1": 92, "speed_km_per_s": 6.5, "lifetime_ps": 8.7, "percent_of_heat": 1.8}, {"branch": 3, "at": "q = (1/5, 1/5, 0)", "equivalent_wavevectors": 4, "frequency_cm-1": 78, "speed_km_per_s": 7.0, "lifetime_ps": 8.3, "percent_of_heat": 1.8}, {"branch": 2, "at": "q = (1/5, 0, −1/7)", "equivalent_wavevectors": 2, "frequency_cm-1": 49, "speed_km_per_s": 4.6, "lifetime_ps": 26, "percent_of_heat": 1.6}], "heat_capacity_weighted_anharmonic_linewidth_percent_of_frequency": 1.3, "cubic_forces_at_classical_thermal_displacements_percent_of_harmonic": 14, "four_phonon_percent_of_heat_carrying_phonons_scattering": 7, "tunnelling_percent_of_conductivity": 7}, "structure": {"cell": {"a": 9.762, "b": 8.891, "c": 5.24, "beta": 105.93}, "sites": [["Ca", "4e", 0, 0.2023, 0.25], ["Ni", "4e", 0, 0.5908, 0.25], ["Si", "8f", 0.2128, 0.0931, 0.7718], ["O", "8f", 0.1161, 0.413, 0.1431], ["O", "8f", 0.1395, 0.2511, 0.6799], ["O", "8f", 0.1485, 0.0186, 0.0064]], "relaxed_in": "r²SCAN+U (U = 2.4 eV on Ni)", "starting_structure": "a measured one from the Crystallography Open Database"}, "ground_state": {"method": "r²SCAN+U", "program": "dft", "energy_above_hull_meV_per_atom": 0, "magnetic_order": "antiferromagnetic"}, "notes_on_the_results": {"notes": ["The conductivity would be 7% higher without four-phonon scattering, and unchanged in the relaxation-time approximation.", "Our own correction for the longest sound waves, which phono3py's mesh samples poorly, gives 14% of the conductivity.", "Tunnelling isn't calculated again for the mean values without four-phonon scattering, with one isotope of each element and in grains, but is held at 0.51 W/(m K).", "By the fitted force constants, the lowest optical mode at Γ is 111 cm⁻¹, with 71% of its kinetic energy on Ca, 13% on O and 12% on Si; and the lowest mode of the waves that double the cell, at q = (1/2, 1/2, 0), is 82 cm⁻¹, with 30% of its kinetic energy on Ca, 27% on O (13% on O1), 24% on Ni and 18% on Si.", "A separate calculation of its harmonic spectrum, by frozen waves, found no imaginary mode at its own wavevectors."]}, "run_times": {"this_property": ["Drawing of randomly displaced supercells: 4 s on 4 vCPUs (Intel Xeon).", "r²SCAN+U single point, 2 runs (200 atoms, 4 k-points, spin-polarised): 5 to 6 s each on one H100 GPU.", "r²SCAN+U single point, 34 runs (spin-polarised): from 44 s (120 atoms, 2 k-points) to 6.5 min (200 atoms, 2 k-points) on 4 vCPUs, summing to 85 min.", "r²SCAN+U single point, 4 runs (200 atoms, spin-polarised): from 2.1 min (6 k-points) to 2.4 min (2×2×2 k-mesh) on 16 vCPUs (AMD EPYC), summing to 9.2 min.", "PBEsol+U single point, 2 runs (40 atoms, spin-polarised): 25 s (24 k-points) and 4.5 min (84 k-points) on 4 vCPUs.", "PBEsol+U relaxation (40 atoms, 24 k-points, spin-polarised, 6 steps): 31 s on 4 vCPUs (AMD EPYC 9R45).", "PBEsol+U single point with band energies, 3 runs (40 atoms, 84 k-points, spin-polarised): from 43 s (bands at 10 k-points) to 95 s (bands at 68 k-points) on 4 vCPUs (AMD EPYC 9R45), summing to 3.4 min.", "PBEsol+U DFPT permittivity and Born charges with their ground state (40 atoms, 24 k-points, 48-point k-mesh for the field's response in a reduced basis, spin-polarised): 6.7 min on 16 vCPUs (Intel Xeon).", "phono3py and FourPhonon, phonon Boltzmann transport with three-phonon scattering and randomly sampled four-phonon processes, after a fit of force constants to given forces (20 atoms, 350 three-phonon q-points): 5.4 min on 16 vCPUs (AMD EPYC).", "Together these used 12 vCPU-hours and 10 s of an H100."]}}